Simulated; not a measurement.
{"title": "HF breaking the last Si–Si back bond of (*Si)SiH₂F, with H₂O as the proton's relay, on Si(111), with one H on each top Si atom", "sort": "cleavage of the last back bond", "process": "chemical etching, by neutral molecules or atoms in a vacuum, with no ions, light or solvent", "equation": "(*Si)SiH₂F + HF(g) + H₂O(g) → *SiH + H₂O(g) + SiH₂F₂(g)", "notation": "A star marks an atom that is bound to the rest of the solid, a dot a dangling bond, and (g) one molecule or atom in the gas.", "surface": "Si(111), with one H on each top Si atom. In place of one H, a further Si atom with H, H and F was bound to the surface.", "molecules": ["HF, hydrogen fluoride", "H₂O, water"], "series": [{"series": "A molecule breaks one of a surface atom's bonds (the etchant: HF; the surface: Si(111), with one H on each top Si atom; the site: 1; the bond: to *Si (a back bond); the atom's end groups: H₂F; the atom's bonds to the solid: 1; the added atom: Si)", "what_changes": "the proton's relay", "here": "H₂O"}, {"series": "A molecule breaks one of a surface atom's bonds (the etchant: HF; the proton's relay: H₂O; the surface: Si(111), with one H on each top Si atom; the site: 1; the bond: to *Si (a back bond); the atom's bonds to the solid: 1; the added atom: Si)", "what_changes": "the atom's end groups", "here": "H₂F"}], "method": {"slab": "The slab was cut from the bulk crystal, with 3 bilayers and an H-capped back. The lowest bilayer and its H are held. For this record DFT relaxed all but the 27 held atoms of the slab's 75 (Si₅₅H₁₉F), in a periodic cell of 11.53 by 11.53 Å at 120° (1.15 nm²) that is 27.5 Å high. The cell's sides and the held atoms' places were set beforehand, with our DFT code, another plane-wave PAW code.", "dft": "Plane-wave PAW DFT in VASP 6.6.1, with a cutoff of 500 eV, a 2×2 mesh of k-points shifted from Γ by 0.5 and 0.5 of a step, Gaussian smearing of 0.01 eV and a dipole correction. Each gas is one molecule in a box, at the same cutoff. The PAW datasets are VASP's F_GW_new, H_GW, O_GW_new and Si, whose projectors are applied in real space on slabs. Structures were converged on r²SCAN+rVV10's own forces, to 0.03 eV/Å unless a doubt says otherwise, by our optimiser, in which a learned potential only chooses the next point. Each energy is then a single point from a fresh start, with its total moment held at a whole number. Where a closed shell on a slab had orbitals that polarise easily, or a narrow gap, a start with opposed moments was tried too, and a triplet if that won, if the gap was narrow or, in r²SCAN+rVV10, if one atom had filled and empty levels close together. A molecule with a small gap was tried at other total moments. Other methods began from r²SCAN+rVV10's moments, and on a slab kept an open shell's total. The lowest state is given, and that search can miss a lower one. The values in HSE06-D3(BJ), rev-vdW-DF2 and RPBE are such single points on r²SCAN+rVV10's structures, and not those methods' own minima or saddles. RPBE has no dispersion term, so can put a state that dispersion binds, as it does a large adsorbed molecule, far too high. Short launches in RPBE start each run, seed its spins, and print the charges of r²SCAN+rVV10's orbitals, which they then hold still. Their energies and forces, of which VASP can warn, aren't used. HSE06's exact exchange is on VASP's coarser grid (PRECFOCK = Fast), which by an estimate puts about 1% of such cases off by 0.02 to 0.05 eV, or over 10% of a small value.", "search": "Paths were searched with the potential PET-MAD (PET-MAD-S 1.6, learned from r²SCAN without spin), with D3(BJ) added. From 1 choice of reacting atoms it relaxed 179 poses with the bonds half made, tried to climb from 27 of them to saddles, and drove the bonds from 16 other starts, and found 38 paths, repeats included. 6 of the lowest paths were then tried in DFT. The record gives one that runs downhill from the gas if there is one, and otherwise the lowest, preferring those without side reactions. Each saddle has a negative curvature in DFT, and was followed down on both sides. A lower path, or another reaction altogether, may exist. Any barrier between the gas and the path's start wasn't searched for in DFT. Beside those counts, a second search from 40 new starts, with another learned potential, offered DFT two further paths. The lowest product was also sought by a second search, from new starts.", "clusters": "A value “on a cluster” is the slab's in HSE06-D3(BJ), plus the named method's less HSE06-D3(BJ)'s on H14F2OSi5, which is cut from each structure around the reacting atoms, with H on its 9 cut bonds. A gas is its own cluster. Those runs are PySCF's, all-electron and scalar-relativistic (X2C), with density fitting and no counterpoise correction. The functionals are in x2c-TZVPPall with added diffuse functions, and the VV10 and rVV10 terms are evaluated on densities that were converged without them. CCSD(T) is on restricted Hartree–Fock orbitals in x2c-TZVPPall, with a frozen core, and without the empty natural orbitals that MP2 and HSE06 hardly fill. MP2 adds those orbitals and the step to x2c-QZVPPall with diffuse functions, without extrapolating. Whatever the cluster leaves out, such as most of a molecule's binding by dispersion, stays the hybrid's. As a test of the cut, the change from r²SCAN+rVV10 to HSE06-D3(BJ) in the barrier differs by 0.05 eV between cluster and slab, or 5% of that value. In six steps of deposition, ωB97M-V's values on a cluster lay a mean 0.07 eV (6%) from its values on the whole slab in our DFT code, mostly binding more, and 0.19 eV (25%) for one adsorption.", "zero_point_terms": "They are harmonic, from the vibrations of 13 atoms at and around the reacting bonds, with all the others held. DFT's are from central differences of 0.03 Å, which soften the turning of an X–H, so that a free H₂'s or HF's reads up to about 200i cm⁻¹. "}, "known_errors": ["Where 17 saddles from the same search were set against experiments, mostly for small molecules on silicon and metals, r²SCAN+rVV10's energy from the gas was off by 0.38 eV on average (70% of their mean size), and too low in 16. Against seven measured activation energies of eliminations from silanes, halodisilanes and germanes in the gas, r²SCAN+rVV10 with zero-point terms was off by 0.18 eV on average (8%), and missed our mark on the changes between like reactions (0.28 eV off, or about 100% of their mean size). On those molecules ωB97M-V (7%) and CCSD(T) (5%) met our marks. The highest step of one atom's removal didn't predict the measured activation energies of eight whole etches of Si and SiO₂, and missed our mark. Three of those, all by halogens or their atoms, had a stage for which no path to a stable product was found, and the other five were off by 0.8 eV on average (about 80%). These checks, and any counts of repeated searches, are from calculations in our DFT code, another code. The quickest 26 of 28 steps that were searched afresh in both codes had the same sort of outcome, though in one a search found only a part of the path. Their r²SCAN+rVV10 barriers and other energies differed by a mean 0.018 eV (under 2%), and by at most 0.05 eV but for two reaction energies (0.13 and 0.28 eV), whose searches probably found different products. The other 2 weren't compared.", "In a random 44 steps with a whole barrier, a harder search from another seed moved that by a mean 0.04 eV (3%), and lowered no highest saddle by over 0.05 eV, but in two it found only a barrier 0.3 or 0.5 eV (5 or 48%) higher. Of eight with a partial or stray path, it lowered one by 1.05 eV (75% of those barriers' mean). Of 11 with no barrier, it gave a saddle in one. ", "Energies are electronic ones, extrapolated to no smearing, with no zero-point, thermal or entropy terms and no spin–orbit coupling. They hold for this slab and coverage, and the slab's size wasn't varied for this case."], "reacting_bonds": {"mechanism_searched": "The reacting Si atom gains F, and the Si atom from which it parts gains H. The proton goes by way of H₂O, which takes it and gives up one of its own.", "site_and_mechanism": "by a relay", "bonds_to_form": ["Si72–F76", "O78–H77", "Si46–H79"], "bonds_to_break": ["F76–H77", "O78–H79", "Si72–Si46"]}, "outcome": "Two saddles were found on the path.", "values": [{"quantity": "barrier", "definition": "The energy of saddle 1 less that of the adsorbed complex. It's the path's largest rise from a minimum to a later saddle. The path itself starts 0.06 eV above the latter, and no barrier between those two was calculated.", "eV": {"r²SCAN+rVV10": 0.98, "CCSD(T) on a cluster": 1.2, "HSE06-D3(BJ)": 1.08, "rev-vdW-DF2": 0.98, "RPBE": 1.19, "ωB97M-V on a cluster": 1.06}, "agreement": "The slab's 3 methods with dispersion span 0.10 eV, or 10% of r²SCAN+rVV10's value.", "zero_point_term_to_add_eV": {"r²SCAN+rVV10": 0.02}}, {"quantity": "saddle's energy from the gas", "definition": "The energy of saddle 1 less that of the reactants apart. It's negative where the saddle lies below the gas's level.", "eV": {"r²SCAN+rVV10": 0.14, "CCSD(T) on a cluster": 0.51, "HSE06-D3(BJ)": 0.31, "rev-vdW-DF2": 0.21, "RPBE": 0.9, "ωB97M-V on a cluster": 0.34}, "agreement": "The slab's 3 methods with dispersion agree on the sign, and span 0.17 eV, or 121% of r²SCAN+rVV10's value. RPBE, without dispersion, has the same sign as r²SCAN+rVV10.", "zero_point_term_to_add_eV": {"r²SCAN+rVV10": 0.17}}, {"quantity": "reverse barrier", "definition": "The energy of saddle 1 less that of the path's end. It's the largest such rise on the way back from the path's end.", "eV": {"r²SCAN+rVV10": 1.82, "CCSD(T) on a cluster": 2.2, "HSE06-D3(BJ)": 1.8, "rev-vdW-DF2": 1.74, "RPBE": 2.1, "ωB97M-V on a cluster": 2.05}, "agreement": "The slab's 3 methods with dispersion span 0.08 eV, or 4% of r²SCAN+rVV10's value.", "zero_point_term_to_add_eV": {"r²SCAN+rVV10": 0.09}}, {"quantity": "adsorption energy", "definition": "The energy of the adsorbed complex less that of the reactants apart. It's negative where the gas binds, before it reacts. Only places near the reacting sites were searched.", "eV": {"r²SCAN+rVV10": -0.84, "CCSD(T) on a cluster": -0.69, "HSE06-D3(BJ)": -0.77, "rev-vdW-DF2": -0.77, "RPBE": -0.28, "ωB97M-V on a cluster": -0.73}, "agreement": "The slab's 3 methods with dispersion agree on the sign, and span 0.07 eV, or 8% of r²SCAN+rVV10's value. RPBE, without dispersion, has the same sign as r²SCAN+rVV10.", "zero_point_term_to_add_eV": {"r²SCAN+rVV10": 0.16}}, {"quantity": "reaction energy", "definition": "The energy of the products apart less that of the reactants apart. It's negative where the step releases energy. The surface after was relaxed from this path's end, and may not be in its lowest form.", "eV": {"r²SCAN+rVV10": -1.3, "CCSD(T) on a cluster": -1.29, "HSE06-D3(BJ)": -1.03, "rev-vdW-DF2": -1.15, "RPBE": -1.36, "ωB97M-V on a cluster": -1.28}, "agreement": "The slab's 3 methods with dispersion agree on the sign, and span 0.27 eV, or 21% of r²SCAN+rVV10's value. RPBE, without dispersion, has the same sign as r²SCAN+rVV10.", "zero_point_term_to_add_eV": {"r²SCAN+rVV10": 0.03}}, {"quantity": "reaction energy before anything leaves", "definition": "The energy of the path's end less that of the reactants apart.", "eV": {"r²SCAN+rVV10": -1.68, "CCSD(T) on a cluster": -1.69, "HSE06-D3(BJ)": -1.49, "rev-vdW-DF2": -1.53, "RPBE": -1.2, "ωB97M-V on a cluster": -1.72}, "agreement": "The slab's 3 methods with dispersion agree on the sign, and span 0.19 eV, or 11% of r²SCAN+rVV10's value. RPBE, without dispersion, has the same sign as r²SCAN+rVV10.", "zero_point_term_to_add_eV": {"r²SCAN+rVV10": 0.08}}, {"quantity": "desorption energy of what leaves", "definition": "The energy of the products apart less that of the path's end. It includes the surface's relaxation afterwards, and no barrier to it was searched for.", "eV": {"r²SCAN+rVV10": 0.38, "CCSD(T) on a cluster": 0.41, "HSE06-D3(BJ)": 0.46, "rev-vdW-DF2": 0.38, "RPBE": -0.16, "ωB97M-V on a cluster": 0.44}, "agreement": "The slab's 3 methods with dispersion agree on the sign, and span 0.08 eV, or 21% of r²SCAN+rVV10's value. RPBE, without dispersion, has the opposite sign to r²SCAN+rVV10.", "zero_point_term_to_add_eV": {"r²SCAN+rVV10": -0.06}}], "rate_constants": {"about": "log₁₀ of rates in s⁻¹ over one saddle at one site, by harmonic transition-state theory. Each takes its method's energies, and r²SCAN+rVV10's quantum vibrations of the atoms that the zero-point terms cover, with those under 50 cm⁻¹ raised to that. The spread is that of the methods with dispersion. It isn't the whole error, since tunnelling, other paths, anharmonic motion and the other atoms' entropy are left out. None is given where a barrier is too low for the theory, or from a molecule that the method binds by under 3kT. They haven't been checked against measurements, and aren't rates of growth or etching.", "tables": [{"of": "From the adsorbed complex over saddle 1. The molecule can desorb instead, so this doesn't rank gases by how readily they react.", "rates": [{"celsius": 25, "log10_per_second": {"r²SCAN+rVV10": -6.3, "CCSD(T) on a cluster": -9.9, "HSE06-D3(BJ)": -7.9, "rev-vdW-DF2": -6.2, "RPBE": -9.7, "ωB97M-V on a cluster": -7.6}, "spread_in_decades": 3.7}, {"celsius": 250, "log10_per_second": {"r²SCAN+rVV10": 0.5, "CCSD(T) on a cluster": -1.5, "HSE06-D3(BJ)": -0.4, "rev-vdW-DF2": 0.6, "RPBE": null, "ωB97M-V on a cluster": -0.2}, "spread_in_decades": 2.1}, {"celsius": 600, "log10_per_second": {"r²SCAN+rVV10": 4.0, "CCSD(T) on a cluster": 2.8, "HSE06-D3(BJ)": 3.5, "rev-vdW-DF2": 4.1, "RPBE": null, "ωB97M-V on a cluster": 3.6}, "spread_in_decades": 1.3}]}, {"of": "Backwards from the path's end over saddle 1. The molecule can desorb instead, so this doesn't rank gases by how readily they react.", "rates": [{"celsius": 25, "log10_per_second": {"r²SCAN+rVV10": -22.6, "CCSD(T) on a cluster": -29.0, "HSE06-D3(BJ)": -22.2, "rev-vdW-DF2": -21.2, "RPBE": null, "ωB97M-V on a cluster": -26.5}, "spread_in_decades": 7.8}, {"celsius": 250, "log10_per_second": {"r²SCAN+rVV10": -9.3, "CCSD(T) on a cluster": -13.0, "HSE06-D3(BJ)": -9.1, "rev-vdW-DF2": -8.5, "RPBE": null, "ωB97M-V on a cluster": -11.5}, "spread_in_decades": 4.5}, {"celsius": 600, "log10_per_second": {"r²SCAN+rVV10": -2.4, "CCSD(T) on a cluster": -4.6, "HSE06-D3(BJ)": -2.2, "rev-vdW-DF2": -1.9, "RPBE": null, "ωB97M-V on a cluster": -3.7}, "spread_in_decades": 2.7}]}]}, "notes": ["A separate search over sites and conformers found no product of this equation alone that lies more than 0.05 eV below this path's."], "states": {"about": "All of these are r²SCAN+rVV10's, unless a key names another method. An atom's number is its place in the cell, and a bonded neighbour is any atom within about 1.3 times the sum of the covalent radii, which at a saddle can be a mere contact. Energies count from the surface before the step, with any arriving gas far away. An imaginary wavenumber is from DFT's curvature along a direction that the optimiser's model gave, so its size is roughly a lower limit. Stiff vibrations are the harmonic ones above 1300 cm⁻¹, of the atoms around the reacting bonds alone. A slab's gap and edges are those of the whole thin slab at its k-points, surface states and underside included, so they aren't the material's own. Those points omit Γ, so they can overstate even the slab's gap, and serve only to compare states. Where a molecule has no bound empty level, its LUMO is a state of its box. The dipole is the whole cell's, and is positive where its positive end is on top. Bader's charges are left out where their basins were doubtful, and on a slab with covalent bonds between like atoms, where their signs can mislead. Hirshfeld's are on another scale, and are usually several times smaller. ", "in_order": [{"state": "the surface before the step", "is": "a minimum", "lengths_Å": {"Si72–Si46": 2.34}, "stiff_vibrations_per_cm": [2203, 2214], "bonded_neighbours_Å": {"Si46": "Si72 2.34, Si43 2.35, Si37 2.35, Si45 2.35", "Si72": "H74 1.48, H73 1.48, F75 1.61, Si46 2.34"}, "hirshfeld_charges_e": {"Si46": -0.01, "Si72": 0.32}, "gap_eV": {"r²SCAN+rVV10": 1.43, "HSE06-D3(BJ)": 1.85}, "band_edges_from_the_vacuum_eV": {"r²SCAN+rVV10": {"highest_filled": -5.18, "lowest_empty": -3.75}, "HSE06-D3(BJ)": {"highest_filled": -5.43, "lowest_empty": -3.57}}, "dipole_e_Å": -0.07}, {"state": "the first arriving gas", "is": "a molecule of HF", "lengths_Å": {"F76–H77": 0.92}, "stiff_vibrations_per_cm": [4055], "bonded_neighbours_Å": {"F76": "H77 0.92", "H77": "F76 0.92"}, "hirshfeld_charges_e": {"F76": -0.22, "H77": 0.22}, "homo_lumo_gap_eV": {"r²SCAN+rVV10": 9.72, "HSE06-D3(BJ)": 10.73}}, {"state": "the second arriving gas", "is": "a molecule of H₂O", "lengths_Å": {"O78–H79": 0.96}, "stiff_vibrations_per_cm": [1629, 3778, 3882], "bonded_neighbours_Å": {"O78": "H79 0.96, H80 0.96", "H79": "O78 0.96"}, "hirshfeld_charges_e": {"O78": -0.31, "H79": 0.15}, "homo_lumo_gap_eV": {"r²SCAN+rVV10": 7.19, "HSE06-D3(BJ)": 7.95}}, {"state": "the adsorbed complex", "is": "a minimum off the path, the lowest that was found with the gas whole, which may lie at another site", "energy_eV": -0.84, "lengths_Å": {"O78–H77": 1.58, "F76–H77": 0.96, "O78–H79": 0.97, "H79–F75": 1.9, "H80–H64": 2.19}, "stiff_vibrations_per_cm": [1633, 2212, 2227, 3226, 3701, 3807], "bonded_neighbours_Å": {"H64": "Si47 1.50", "F75": "Si72 1.63", "F76": "H77 0.96", "H77": "F76 0.96", "O78": "H80 0.96, H79 0.97", "H79": "O78 0.97", "H80": "O78 0.96"}, "hirshfeld_charges_e": {"H64": -0.07, "F75": -0.17, "F76": -0.24, "H77": 0.12, "O78": -0.22, "H79": 0.14, "H80": 0.16}, "gap_eV": {"r²SCAN+rVV10": 1.42, "HSE06-D3(BJ)": 1.85}, "dipole_e_Å": -0.19}, {"state": "the path's start", "is": "a minimum", "energy_eV": -0.79, "lengths_Å": {"Si72–F76": 3.06, "O78–H77": 1.58, "Si46–H79": 4.65, "F76–H77": 0.96, "O78–H79": 0.97, "Si72–Si46": 2.34}}, {"state": "saddle 1", "is": "a saddle", "energy_eV": 0.14, "lengths_Å": {"Si72–F76": 1.75, "O78–H77": 1.07, "Si46–H79": 3.97, "F76–H77": 1.32, "O78–H79": 1.0, "Si72–Si46": 2.53}, "angles_deg": {"H77–F76–Si72": 129, "Si46–Si72–F76": 86, "F76–H77–O78": 171, "H79–O78–H77": 108, "O78–H79–Si46": 91, "Si72–Si46–H79": 70}, "stiff_vibrations_per_cm": [1628, 1680, 2078, 2156, 2235, 3067, 3164], "bonded_neighbours_Å": {"Si46": "Si43 2.35, Si37 2.36, Si45 2.36, Si72 2.53", "Si72": "H74 1.48, H73 1.50, F75 1.63, F76 1.75, Si46 2.53", "F76": "Si72 1.75", "H77": "O78 1.07", "O78": "H79 1.00, H80 1.00, H77 1.07", "H79": "O78 1.00"}, "hirshfeld_charges_e": {"Si46": -0.05, "Si72": 0.32, "F76": -0.15, "H77": 0.14, "O78": -0.09, "H79": 0.15}, "gap_eV": {"r²SCAN+rVV10": 1.43, "HSE06-D3(BJ)": 1.85}, "dipole_e_Å": -0.21}, {"state": "intermediate 1", "is": "a minimum", "energy_eV": 0.02, "lengths_Å": {"Si72–F76": 1.64, "O78–H77": 1.01, "Si46–H79": 3.53, "F76–H77": 1.52, "O78–H79": 1.01, "Si72–Si46": 3.07}}, {"state": "saddle 2", "is": "a saddle", "energy_eV": 0.12, "lengths_Å": {"Si72–F76": 1.64, "O78–H77": 1.01, "Si46–H79": 2.75, "F76–H77": 1.56, "O78–H79": 1.0, "Si72–Si46": 3.34}, "angles_deg": {"H77–F76–Si72": 126, "Si46–Si72–F76": 83, "F76–H77–O78": 164, "H79–O78–H77": 104, "O78–H79–Si46": 119, "Si72–Si46–H79": 72}, "imaginary_wavenumber_per_cm": 338, "stiff_vibrations_per_cm": [1617, 1666, 2300, 2343, 2665, 3047, 3270], "bonded_neighbours_Å": {"Si46": "Si37 2.36, Si43 2.36, Si45 2.37", "Si72": "H74 1.46, H73 1.47, F75 1.59, F76 1.64", "F76": "Si72 1.64", "H77": "O78 1.01", "O78": "H79 1.00, H77 1.01, H80 1.03", "H79": "O78 1.00"}, "hirshfeld_charges_e": {"Si46": -0.13, "Si72": 0.45, "F76": -0.15, "H77": 0.16, "O78": -0.07, "H79": 0.16}, "gap_eV": {"r²SCAN+rVV10": 1.41, "HSE06-D3(BJ)": 1.83}, "dipole_e_Å": 0.23}, {"state": "the path's end", "is": "a minimum", "energy_eV": -1.68, "lengths_Å": {"Si72–F76": 1.6, "O78–H77": 0.96, "Si46–H79": 1.49, "F76–H77": 2.03, "O78–H79": 2.75, "Si72–Si46": 4.08}, "stiff_vibrations_per_cm": [1629, 2168, 2284, 2304, 3740, 3841], "bonded_neighbours_Å": {"Si46": "H79 1.49, Si45 2.34, Si43 2.35, Si37 2.35", "Si72": "H74 1.47, H73 1.47, F75 1.58, F76 1.60", "F76": "Si72 1.60", "H77": "O78 0.96", "O78": "H80 0.96, H77 0.96", "H79": "Si46 1.49"}, "hirshfeld_charges_e": {"Si46": 0.07, "Si72": 0.5, "F76": -0.17, "H77": 0.12, "O78": -0.29, "H79": -0.07}, "gap_eV": {"r²SCAN+rVV10": 1.43, "HSE06-D3(BJ)": 1.85}, "dipole_e_Å": -0.14}, {"state": "the surface after the step", "is": "a minimum", "lengths_Å": {"Si46–H79": 1.5}, "stiff_vibrations_per_cm": [2144], "bonded_neighbours_Å": {"Si46": "H79 1.50, Si37 2.35, Si45 2.35, Si43 2.35", "H79": "Si46 1.50"}, "hirshfeld_charges_e": {"Si46": 0.06, "H79": -0.07}, "gap_eV": {"r²SCAN+rVV10": 1.43, "HSE06-D3(BJ)": 1.85}, "band_edges_from_the_vacuum_eV": {"r²SCAN+rVV10": {"highest_filled": -5.05, "lowest_empty": -3.62}, "HSE06-D3(BJ)": {"highest_filled": -5.27, "lowest_empty": -3.42}}, "dipole_e_Å": 0.0}, {"state": "the first leaving gas", "is": "a molecule of H₂O", "lengths_Å": {"O78–H77": 0.96}, "stiff_vibrations_per_cm": [1632, 3778, 3882], "bonded_neighbours_Å": {"H77": "O78 0.96", "O78": "H80 0.96, H77 0.96"}, "hirshfeld_charges_e": {"H77": 0.15, "O78": -0.31}, "homo_lumo_gap_eV": {"r²SCAN+rVV10": 7.2, "HSE06-D3(BJ)": 7.96}}, {"state": "the second leaving gas", "is": "a molecule of SiH₂F₂", "lengths_Å": {"Si72–F76": 1.58}, "stiff_vibrations_per_cm": [2278, 2290], "bonded_neighbours_Å": {"Si72": "H74 1.47, H73 1.47, F75 1.58, F76 1.58", "F76": "Si72 1.58"}, "hirshfeld_charges_e": {"Si72": 0.53, "F76": -0.19}, "homo_lumo_gap_eV": {"r²SCAN+rVV10": 8.46, "HSE06-D3(BJ)": 9.06}}]}, "structures": {"about": "Positions in Å of the reacting groups and the atoms that hold them, with the vacuum along +z. The minima and saddles are r²SCAN+rVV10's. The slab is periodic in its plane, so two bonded atoms may be printed a cell apart.", "the path's start": "Si37 5.76 5.54 13.76; Si43 1.91 5.55 13.82; Si45 3.84 2.22 13.77; Si46 3.84 4.44 14.55; Si72 4.16 4.17 16.85; H73 5.37 3.32 17.01; H74 3.03 3.56 17.58; F75 4.58 5.57 17.56; F76 1.67 5.83 17.46; H77 2.12 6.58 17.85; O78 3.07 7.71 18.42; H79 3.91 7.26 18.24; H80 3.07 8.49 17.86", "saddle 1": "Si37 5.72 5.49 13.79; Si43 1.96 5.50 13.79; Si45 3.85 2.27 13.80; Si46 3.84 4.43 14.73; Si72 4.23 3.86 17.16; H73 5.58 3.50 16.62; H74 3.28 2.73 17.19; F75 4.79 3.95 18.70; F76 3.29 5.29 17.53; H77 3.65 6.57 17.48; O78 3.80 7.61 17.34; H79 4.63 7.74 16.79; H80 3.04 7.89 16.75", "saddle 2": "Si37 5.70 5.49 13.76; Si43 2.00 5.48 13.77; Si45 3.84 2.31 13.81; Si46 3.86 4.45 14.82; Si72 4.32 3.20 17.88; H73 5.63 3.65 17.39; H74 3.50 2.27 17.10; F75 4.58 2.52 19.30; F76 3.43 4.50 18.33; H77 3.40 5.87 17.61; O78 3.64 6.77 17.22; H79 4.33 6.54 16.53; H80 2.86 7.15 16.68", "the path's end": "Si37 5.77 5.55 13.78; Si43 1.92 5.55 13.77; Si45 3.84 2.21 13.77; Si46 3.84 4.43 14.53; Si72 4.64 2.86 18.20; H73 5.82 3.42 17.53; H74 3.73 2.08 17.35; F75 5.13 1.94 19.40; F76 3.81 4.06 18.86; H77 3.75 5.96 18.16; O78 3.92 6.69 17.56; H79 3.82 4.42 16.02; H80 3.10 7.20 17.54"}, "run_times": ["relaxations with the learned potential PET-MAD and D3(BJ) (75 atoms): 56 s on 8 vCPUs (AMD EPYC).", "search for the step's paths with the learned potential PET-MAD and D3(BJ) (80 atoms): 3,978 s on 16 vCPUs (AMD EPYC).", "starts for a second search with the learned potential PET-MAD and D3(BJ) (80 atoms): 203 s on 8 vCPUs (AMD EPYC).", "searches for saddles and their ends with a learned potential, and not DFT (80 atoms): 361 s on one shared H100.", "single points on a second search's paths with the learned potential PET-MAD and D3(BJ) (80 atoms): 90 s on 4 vCPUs (AMD EPYC).", "search for the lowest product with the learned potential PET-MAD and D3(BJ), 2 runs (77 to 80 atoms): 70 to 102 s each on 16 vCPUs (AMD EPYC).", "first guesses at the step's saddles with the learned potential PET-MAD and D3(BJ) (77 atoms): 288 s on 16 vCPUs (AMD EPYC).", "relaxations with a learned potential, and not DFT (72 atoms): 10 s on one shared H100.", "checks of the proposed structures with the learned potential PET-MAD and D3(BJ) (77 atoms): 31 s on 8 vCPUs (AMD EPYC).", "single points of a molecule or a capped cluster in HSE06-D3(BJ), ωB97M-V, r²SCAN+rVV10, in a triple-zeta basis, in PySCF, 10 runs (2 to 22 atoms): 10 to 191 s each on 8 vCPUs (AMD EPYC).", "CCSD(T) of a molecule or a capped cluster in a triple-zeta basis, with MP2 in a quadruple-zeta one, in PySCF, 6 runs (2 to 17 atoms): 6 to 295 s each on 8 vCPUs (AMD EPYC).", "CCSD(T) of a molecule or a capped cluster in a triple-zeta basis, with MP2 in a quadruple-zeta one, in PySCF, 4 runs (22 atoms): 724 to 881 s each on 16 vCPUs (AMD EPYC, Intel Xeon)."]}